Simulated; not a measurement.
{"formula": "Cs2CaCu3F12", "space_group": "R-3m", "property": "plasma frequency and Fermi velocity", "method": {"name": "r²SCAN", "program": "The DFT code and BoltzTraP2 26.3.1", "known_error": "In our tests on 28 metals, its plasma frequencies missed the measured ones by 13% in the median and were mostly too high, most of all in the magnets Fe and FeSn, at 1.7 and 2.6 times the measured."}, "notes": ["BoltzTraP2 interpolated the bands from 4578 irreducible k-points. The sums over the Fermi surface are at 300 K, without spin–orbit coupling, averaged over magnetic domains. The plasma frequency is Drude's, unscreened. All electrons are taken to have one mean free path λ, which isn't calculated. Correlations that make electrons heavier are left out.", "These are the figures of the magnetic order that is given, and can change much with that order.", "The remaining notes are on the crystal's structure and ground state.", "Without a U, r²SCAN can turn an insulating oxide or halide with moments into a metal.", "r²SCAN can give a metal moments that are too large, or that the real one lacks, and can choose the wrong order."], "caution": "Some of these results are doubtful; see the notes after them.", "values": {"plasma_frequency_eV": 1.23, "rms_fermi_velocity_1e5_m_per_s": 1.88, "resistivity_times_mean_free_path_1e-16_ohm_m2": 79.4, "lowest_plasma_frequency_eV": 0.05, "highest_plasma_frequency_eV": 1.51, "resistivity_times_mean_free_path_along_best_axis_1e-16_ohm_m2": 53.0, "resistivity_times_mean_free_path_along_worst_axis_1e-16_ohm_m2": null, "spin_polarisation_of_current_percent": -62}, "structure": {"cell": {"a": 7.372, "c": 17.993}, "sites": [["Cs", "6c", 0, 0, 0.3849], ["Ca", "3a", 0, 0, 0], ["Cu", "9d", 0.5, 0, 0.5], ["F", "18h", 0.1273, 0.8727, 0.1734], ["F", "18h", 0.1527, 0.8473, 0.9372]], "relaxed_in": "r²SCAN", "starting_structure": "a calculated one from the Alexandria database"}, "ground_state": {"method": "r²SCAN", "program": "dft", "energy_above_hull_meV_per_atom": 0, "magnetic_order": "ferrimagnetic", "kind_of_order_is_decided_in_this_method": false}, "notes_on_the_results": {"notes": ["The plasma frequency is 1.51 eV in the ab plane and 0.05 along c, with a root mean square of 1.23.", "The resistivity times λ is 53.0 × 10⁻¹⁶ Ω m² in the ab plane and 18000 along c, with a harmonic mean of 79.4. A product of over 999 isn't given as a value, since it is only rough, and the k-mesh's noise can make it far too low.", "The mean plasma frequency is 0.54 eV for the majority spin and 1.11 eV for the minority spin, which add in squares. In these sums the two spins have 0.20 and 0.05 states per eV and atom, with root-mean-square velocities of 0.92 and 3.69 × 10⁵ m/s. With one relaxation time, the current's spin polarisation is 62%, in favour of the minority spin.", "A plasma frequency under 0.2 eV may be mostly the k-mesh's noise.", "The remaining notes are on the crystal's structure and ground state.", "The magnetic order is undecided, since the lowest states are too close to rank with confidence.", "A non-collinear magnetic order, of which none was calculated, is likely to be lower.", "In its magnetic order, a distortion strains the crystal by up to 1.0% and shifts atoms by up to 0.03 Å, which is averaged out in the structure that is given.", "The ground state's Fermi level lies about 0.5 eV above a gap of about 0.5 eV, with 1 electron between them for every 18 atoms."]}, "run_times": {"this_property": ["r²SCAN single point with band energies, 22 runs (18 atoms, 400 k-points, spin-polarised): from 69 s to 2.5 min (both of those: bands at 458 k-points) on 16 vCPUs (Intel Xeon), summing to 38 min.", "BoltzTraP2, band interpolation and Boltzmann transport, 4 runs (18 atoms, 3 bands): from 2 s (86 irreducible k-points) to 9 s (1,550 irreducible k-points) on 4 vCPUs (AMD EPYC), summing to 16 s.", "BoltzTraP2, band interpolation and Boltzmann transport (18 atoms, 3 bands, 4,578 irreducible k-points): 67 s on 32 vCPUs (AMD EPYC).", "Together these used 11 vCPU-hours."]}}